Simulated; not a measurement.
{"material": "amorphous As₂₃Te₄₁Se₃₆", "nominal_atomic_percent": {"As": 23.0, "Se": 36.0, "Te": 41.0}, "how_its_cells_were_made": "A learned potential (a NEP) cooled 6 melts of about 100 atoms (starting temperature 1200 K) at 0.7 K/ps, under 0.3 GPa, and another, PET-MAD, annealed them. VASP, in r²SCAN+rVV10 without spin, then relaxed each glass's atoms and volume at 0 K. The melts were cooled under a load, which was chosen to bring six trial glasses near their measured densities. So fast a quench leaves more disorder than a real glass has, and the composition may really crystallise or unmix.", "cell": "Number 6 of 6. One cell's values scatter about the glass's.", "atoms_in_the_cell": {"As": 24, "Se": 37, "Te": 42}, "structure": {"method": "A learned potential's quench, last relaxed in r²SCAN+rVV10 by our DFT code.", "cubic_cell_side_angstrom": 14.93, "positions_angstrom": {"As": [[5.79, 7.0, 5.57], [5.37, 4.61, 9.38], [0.21, 8.46, 4.16], [10.79, 10.57, 2.05], [2.13, 3.49, 8.73], [14.57, 11.96, 5.48], [10.24, 12.79, 10.15], [2.16, 14.32, 1.8], [3.97, 0.5, 8.8], [12.49, 4.76, 3.87], [0.55, 6.6, 7.35], [0.96, 3.08, 3.84], [9.96, 0.76, 1.84], [11.48, 6.2, 7.36], [5.26, 5.01, 2.83], [2.68, 0.17, 5.41], [5.3, 12.25, 1.25], [9.02, 0.05, 9.8], [2.56, 10.31, 5.76], [13.43, 1.25, 0.15], [6.52, 2.43, 9.89], [13.93, 0.85, 11.43], [9.89, 3.48, 9.33], [8.57, 7.68, 3.21]], "Se": [[14.61, 1.08, 4.45], [8.3, 3.43, 11.15], [10.02, 5.27, 13.5], [11.97, 2.11, 1.87], [3.6, 13.66, 3.62], [13.13, 6.37, 5.56], [1.69, 12.44, 6.68], [11.93, 1.43, 12.91], [4.18, 3.7, 7.47], [0.67, 0.32, 13.09], [13.18, 13.88, 0.81], [14.56, 3.1, 10.98], [10.82, 8.65, 3.49], [7.47, 9.42, 1.86], [8.67, 0.06, 7.46], [1.85, 7.02, 5.33], [8.47, 11.49, 11.08], [1.19, 6.9, 1.06], [3.38, 13.34, 9.81], [7.82, 8.34, 5.38], [10.19, 4.86, 4.2], [14.19, 9.65, 6.07], [3.15, 2.44, 4.5], [8.51, 2.11, 3.22], [1.69, 1.08, 8.31], [0.52, 4.11, 6.89], [6.54, 4.81, 4.9], [10.97, 8.47, 7.11], [3.3, 1.32, 0.9], [11.09, 1.41, 9.67], [7.02, 5.56, 1.25], [2.98, 12.48, 0.48], [1.73, 10.22, 3.48], [4.74, 14.74, 6.57], [4.7, 7.27, 3.34], [6.0, 11.23, 14.11], [2.25, 6.53, 9.07]], "Te": [[13.41, 2.79, 8.02], [14.32, 5.53, 14.54], [8.31, 2.75, 7.33], [8.63, 13.95, 13.71], [10.09, 5.31, 1.21], [2.84, 5.57, 12.03], [5.85, 10.71, 7.58], [1.38, 9.14, 14.82], [12.1, 9.0, 13.31], [7.36, 5.7, 8.1], [7.62, 7.63, 12.66], [6.63, 0.37, 3.32], [9.36, 9.59, 0.04], [13.82, 10.19, 0.46], [12.87, 10.42, 11.07], [13.21, 12.91, 7.53], [12.22, 4.18, 12.63], [8.82, 11.91, 3.14], [5.01, 10.6, 4.93], [12.51, 2.21, 5.4], [10.02, 7.42, 11.19], [3.87, 5.39, 14.62], [3.81, 8.95, 8.44], [11.18, 13.4, 12.58], [4.85, 8.2, 14.42], [9.04, 1.65, 14.44], [10.73, 12.24, 6.59], [2.64, 2.75, 11.82], [1.19, 2.79, 1.2], [6.05, 12.62, 10.2], [14.61, 8.53, 10.11], [9.51, 9.3, 9.11], [3.78, 8.79, 11.95], [14.71, 12.89, 13.87], [13.02, 6.3, 9.66], [10.79, 13.62, 4.15], [6.26, 3.85, 14.33], [5.98, 14.72, 0.64], [4.5, 12.77, 12.52], [12.51, 6.73, 1.45], [6.09, 8.46, 10.35], [5.24, 1.84, 12.21]]}}, "density": {"method": "The volume that VASP's r²SCAN+rVV10 gave after the learned potential's quench.", "known_error": "It was about 4% under the measured density in 32 chalcogenide glasses and films.", "g_per_cm3": 5.03}, "thermal_conductivity": {"method": "Calculated by the harmonic theory of Allen and Feldman, in r²SCAN+rVV10 without spin, by our plane-wave PAW DFT code. That relaxed the cell's atoms again at its volume, to 0.003 eV/Å, and found its force constants by perturbation theory, at 300 eV and Γ. They were interpolated to 4×4×4 wavevectors. The long-ranged forces of the Born charges are left out in this cell, where the filled and empty levels at that k-point, which may be a defect's, lie within 0.5 eV, and the levels there are smeared by 0.05 eV. A mode's diffusivity sums its couplings to the others by the heat flux, and we gave that sum's delta function a Gaussian's standard deviation of 0.3 meV, which is four spacings of the lower half of the modes. The modes have Bose–Einstein statistics, and the structure is frozen at every temperature. Anharmonicity, the long free paths of sound waves, any electrons' heat and a film's interfaces are left out.", "known_error": "It usually reads low, and it failed its check on changes. For about 35 chalcogenide glasses and films at room temperature, it gave a median of about 0.75 of the measured value, and 0.6 to 1.15 for eight in ten. Most bulk selenides read about 0.7, as did Ge₂Sb₂Te₅, the best-measured film, while one laboratory's films and two Te-rich glasses mostly read high. It followed the changes among bulk Ge–Ga–Se glasses, but among like tellurides it did worse than assuming none. Other temperatures are unchecked, and many such glasses soften or crystallise below 600 K.", "at_300_k_w_per_m_k": 0.134, "along_x_y_and_z_at_300_k_w_per_m_k": [0.143, 0.123, 0.136], "by_temperature_w_per_m_k": {"100 K": 0.126, "150 K": 0.13, "200 K": 0.132, "250 K": 0.133, "300 K": 0.134, "400 K": 0.134, "500 K": 0.134, "600 K": 0.135}}, "run_times": ["r²SCAN+rVV10 relaxation, perturbation theory and Allen–Feldman sums in our DFT code (103 atoms): 2,902 s on 16 vCPUs (AMD EPYC)."]}